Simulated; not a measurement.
{"formula": "TlIn3F10", "space_group": "Pmma", "property": "large polarons", "method": {"name": "r²SCAN, by Fröhlich's model and Feynman's solution of it, from the band masses, the Born charges and the vibrations at Γ", "program": "dft", "known_error": "In our tests on six simple semiconductors and halides, the electrons' coupling lay within 20% of the value that follows from measurements in five (listed by Devreese, arXiv:cond-mat/0004497) and was half of it in CuCl (whose measured phonon we took from memory), and holes, edges of d or f bands and compounds of Pb, Bi or Po weren't tested."}, "notes": ["Spin–orbit coupling is left out. Where an edge is made of the levels of Tl or In, other than s levels, it can change that carrier's mass severalfold, and the other values change with the mass.", "Masses are in electron masses, at the polar phonons' energy from each band edge, and α is the Fröhlich coupling. The model leaves out short-range forces, which can trap a carrier whatever its α.", "The remaining notes are on the crystal's structure and ground state.", "Without spin–orbit coupling, the gap in r²SCAN of a halide of Tl or Pb is typically about 10% too narrow."], "caution": "Some of these results are doubtful; see the notes after them.", "values": {"electron_frohlich_coupling": null, "electron_polaron_binding_meV": null, "electron_polaron_mass_m_e": null, "hole_frohlich_coupling": null, "hole_polaron_binding_meV": null, "hole_polaron_mass_m_e": null, "mean_longitudinal_polar_phonon_meV": null}, "structure": {"cell": {"a": 7.984, "b": 7.806, "c": 6.648}, "sites": [["Tl", "2e", 0.25, 0, 0.0098], ["In", "2b", 0, 0.5, 0], ["In", "4h", 0, 0.2302, 0.5], ["F", "2d", 0, 0.5, 0.5], ["F", "2f", 0.25, 0.5, 0.9034], ["F", "4i", 0.0425, 0, 0.3242], ["F", "4k", 0.25, 0.2181, 0.5869], ["F", "8l", 0.0608, 0.3017, 0.1948]], "relaxed_in": "r²SCAN", "starting_structure": "a calculated one from the Materials Cloud three-dimensional crystals database, as copied in the data set Massive Atomic Diversity"}, "ground_state": {"method": "r²SCAN", "program": "dft", "energy_above_hull_meV_per_atom": 0, "magnetic_order": "none"}, "notes_on_the_results": {"notes": ["A vibration at Γ is too near zero to tell whether the crystal would distort. It lies at 19i cm⁻¹, and its kinetic energy is 55% F, 32% In and 13% Tl.", "ε∞ is 2.55. What follows is for the undistorted crystal, and leaves out any vibration that stays imaginary with the long wave's own field. By the others, 1/ε∞ − 1/ε₀, as a mean over directions, is 0.305. The longitudinal polar modes that screen most lie between 7 and 71 meV. One mean stands for them only roughly. Of all this, only ε∞ counts as a value.", "Electrons, at Γ: the conductivity mass is 1.1, and α uses ⟨√m⟩² = 1.2. Summed over the polar modes, α is 7.90, and with a mean phonon of 30 meV the length √(ħ/2mω) is 10.3 Å. The polaron is bound by 281 meV, and its mass is 49. The polaron's binding and mass are unsure, since so strongly coupled a carrier may well trap itself and hop, which a large polaron's model doesn't describe. None of these numbers for the electrons counts as a value, since the crystal may distort.", "Holes, at Γ: the conductivity mass is 4.9, and α uses ⟨√m⟩² = 9.1. Summed over the polar modes, α is 21.90, and with a mean phonon of 29 meV the length √(ħ/2mω) is 3.8 Å. The polaron is bound by 1580 meV, and its mass is 190000. With the band's anisotropy, the coupling is taken to add to the polaron's mass as α = 37.68 would in a round band. By direction and band, the masses run from about 1.7 to 57 or more, so one mass stands for them only roughly. The polaron's binding and mass are unsure, since so strongly coupled a carrier may well trap itself and hop, which a large polaron's model doesn't describe. None of these numbers for the holes counts as a value, since the crystal may distort."]}, "run_times": {"this_property": ["r²SCAN DFPT Γ-point phonons, permittivity and Born charges with their ground state (28 atoms, 24 k-points, further k-points of its own for the field's response): 91 s on 16 vCPUs (AMD EPYC).", "r²SCAN single point with band energies (28 atoms, 24 k-points, bands at 56 k-points): 12 s on 16 vCPUs (AMD EPYC).", "Together these used 27 vCPU-minutes."]}}